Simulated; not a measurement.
{"formula": "Pd2TaAl", "space_group": "P4/mmm", "property": "orbital make-up of the electronic states", "method": {"name": "r²SCAN, with Löwdin's projections of the states", "program": "our DFT code", "known_error": "In our tests on 61 crystals, our DFT code and VASP agreed within 0.05 eV on a centre and 1 point on a share nine times in ten, but another choice of orbitals often changes a share by 10 to 60% of itself, and typically moves a centre by 0.1 eV, or by 0.3 for an early metal's d and 0.7 for a metal's p."}, "notes": ["Our DFT code projects the states on free atoms' orbitals, made orthogonal by Löwdin's method, and our own script averages over energy, so counts and shares are approximate.", "A shell's centre is the mean energy of the middle 80% of its filled states, over all its element's atoms, and its marks are the means around their 10% and 90% points. Its count includes its share of the bonds, so a formally empty shell has one too.", "Energies are from the Fermi level, and states are counted down to −12 eV, or −17 for Ta 5d and Al 3p. A shell may have gaps between its marks, so its centre is a mean and needn't be a level. Weight in a distant band can pull a mark far out, and the centre too.", "Densities of states are of both spins, and are converged to about 5%, except beside narrow peaks and in dips. Those at the Fermi level are averaged over about 0.1 eV, so beside a steep edge they take in its tail.", "The rest of the states lies in shells that aren't named, such as most elements' outer s, or in no orbital, as between the atoms. Most metals' empty p shells aren't projected on, so their neighbours' counts and shares take in part of that weight.", "These states are calculated without spin–orbit coupling, which would split Ta 5d."], "structure": {"cell": {"a": 2.886, "c": 7.234}, "sites": [["Pd", "2g", 0, 0, 0.2779], ["Ta", "1c", 0.5, 0.5, 0], ["Al", "1d", 0.5, 0.5, 0.5]], "relaxed_in": "r²SCAN", "starting_structure": "a calculated one from the Alexandria database"}, "values": {"filled_shells": {"Pd 4d": {"electrons_per_atom": 9.2, "centre_eV": -4.24, "lower_mark_eV": -5.9, "upper_mark_eV": -2.4}, "Ta 5d": {"electrons_per_atom": 3.9, "centre_eV": -2.38, "lower_mark_eV": -5.4, "upper_mark_eV": -0.4}, "Al 3p": {"electrons_per_atom": 2.2, "centre_eV": -4.51, "lower_mark_eV": -8.1, "upper_mark_eV": -1.0}}, "states_at_the_fermi_level_per_eV_per_atom": 0.55, "mean_states_per_eV_per_atom_in_ranges_from_the_fermi_level": {"−1.5 to 0 eV": 0.51, "−0.3 to 0 eV": 0.51, "0 to 0.3 eV": 0.62, "0 to 1.5 eV": 0.51}, "shares_at_the_fermi_level_percent": {"Ta 5d": 46, "Pd 4d": 27, "Al 3p": 14, "the rest": 13}, "states_at_the_fermi_level_per_eV_per_atom_of_its_element": {"Pd 4d": 0.3, "Ta 5d": 1.01, "Al 3p": 0.31}}, "ground_state": {"method": "r²SCAN", "program": "our DFT code", "energy_above_hull_meV_per_atom": 64, "magnetic_order": "none"}, "notes_on_the_results": {"notes": ["Within 1.5 eV of the Fermi level the density of states, per eV and atom and averaged over about 0.1 eV, is highest (0.76) at +0.45 eV. Within 1.5 eV of the Fermi level it is lowest (0.32) at +1.45 eV."]}, "run_times": {"this_property": ["Our DFT code, r²SCAN single point with density of states (4 atoms, 720 k-points, 4,761-point k-mesh for the density of states): 17 s on 4 vCPUs (AMD EPYC)."]}}